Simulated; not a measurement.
{"formula": "SnSe5", "space_group": "C2/m", "property": "electric field gradients and quadrupole couplings", "method": {"name": "r²SCAN+rVV10", "program": "dft", "known_error": "In our tests on 74 crystals, 83 quadrupole couplings of various elements lay typically 10% from the measured ones, and within 25% four times in five, though small ones can be far off."}, "notes": ["The gradients are for atoms at rest. Vzz is the tensor's principal value of largest size. A site's number counts its element's sites in the structure's order.", "Spin–orbit coupling is left out, which can move the gradients at and beside Sn. In our tests it moved some heavy elements' by next to nothing, and Bi's in Bi₂Se₃ by over half."], "caution": "The crystal's structure or ground state is in some doubt; see the notes after the results.", "values": {"sites": {"Sn": {"Vzz_1e21_V_per_m2": -0.5, "asymmetry": 0.62}, "Se1": {"Vzz_1e21_V_per_m2": -2.48, "asymmetry": 0.56, "Vzz_axis": "at 47° to its shortest bond (to Se)"}, "Se2": {"Vzz_1e21_V_per_m2": -10.7, "asymmetry": 0.43, "Vzz_axis": "towards a neighbouring Sn"}, "Se3": {"Vzz_1e21_V_per_m2": 10.9, "asymmetry": 0.7, "Vzz_axis": "towards a neighbouring Se"}}}, "structure": {"cell": {"a": 12.601, "b": 3.793, "c": 6.462, "beta": 100.25}, "sites": [["Sn", "2a", 0, 0, 0], ["Se", "2d", 0, 0.5, 0.5], ["Se", "4i", 0.127, 0, 0.3845], ["Se", "4i", 0.372, 0, 0.1244]], "relaxed_in": "r²SCAN+rVV10", "starting_structure": "a calculated one from the Open Quantum Materials Database"}, "ground_state": {"method": "r²SCAN+rVV10", "program": "dft", "energy_above_hull_meV_per_atom": 102, "magnetic_order": "none"}, "notes_on_the_results": {"notes": ["By Löwdin's projections, Se1's p orbital along the axis of Vzz holds 1.20 electrons, and the two across it 1.17 each on average; Se2's p orbital along the axis of Vzz holds 1.51 electrons, and the two across it 1.39 each on average; Se3's p orbital along the axis of Vzz holds 1.38 electrons, and the two across it 1.49 each on average. These counts move charge from anions to cations, so they compare only between sites with like neighbours, and to about 0.03 electron. In our tests an imbalance of under 0.2 electron followed the gradient poorly.", "The remaining notes are on the crystal's structure and ground state.", "The crystal's relaxation began in space group P-1 with 6 atoms in the primitive cell, and ended within 0.03 Å of the higher symmetry of space group C2/m.", "In r²SCAN+rVV10, a gap as narrow as this crystal's is often half the real one, or less."]}, "run_times": {"this_property": ["r²SCAN+rVV10 single point with electric field gradients (6 atoms, 288 k-points): 8 s on 16 vCPUs (AMD EPYC).", "r²SCAN+rVV10 single point (6 atoms, 288 k-points): 11 s on 16 vCPUs (AMD EPYC).", "Together these used 5.1 vCPU-minutes."]}}